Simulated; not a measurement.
{"formula": "BiMgVO5", "space_group": "P2_1/c", "property": "point defect", "of": {"defect": "Cr on Mg's site"}, "method": {"name": "r²SCAN supercell at one k-point, searched from several starting structures in PBEsol, relaxed in VASP, given its energies by single points in our DFT code, corrected for its size, and set against HSE06's band edges", "program": "VASP 6.6.1 for the supercells' structures, with our DFT code for their energies, our DFT code for the band edges and the permittivity, and pydefect 0.10.1 for the correction", "known_error": "Twenty-nine levels of Ti to Cu, nearly all in tetrahedral semiconductors, were 0.2 eV from measured ones on average, but both in gaps of over 3.5 eV were 0.8 too high; formation energies were 0.5 eV off for Schottky and Frenkel pairs, nearly all in halides, and a like calculation of neutral oxygen vacancies was 0.8 eV off. All those tests but the oxygen vacancies' had VASP's energies for the supercells, and not our DFT code's. The cells weren't relaxed again in our DFT code, which would usually change the energies only slightly. A capture's relaxation and emission peak are more sensitive to that."}, "notes": ["Charges from +4 to 0 were calculated, in a supercell of 96 atoms whose images lie 10.4 Å apart. There, at one mean-value k-point, away from Γ, VASP relaxed 33 defect structures with PBEsol, and then, with r²SCAN, the best at each charge that the defect held. A relaxation stops, often at its first step in the second functional, once it is predicted to gain under 4 meV more in the first or 8 meV in the second, and that gain is counted. One that runs out of steps may have up to 50 meV left. The size correction (after Kumagai and Oba) uses a static permittivity of 9 to 22 by axis.", "The remaining notes are on the crystal's structure and ground state.", "With spin–orbit coupling a gap in r²SCAN is usually too narrow, so it needn't be nearer the real one than the gap without."], "caution": "The crystal's structure or ground state is in some doubt; see the notes after the results.", "values": {"host_band_gap_eV": 4.4, "stable_charges": [3, 2, 1, 0], "further_charges_may_be_stable": true, "transition_levels": [{"charges": "+3/+2", "above_valence_band_eV": 0.41, "below_conduction_band_eV": 3.99}, {"charges": "+2/+1", "above_valence_band_eV": 0.97, "below_conduction_band_eV": 3.43}, {"charges": "+1/0", "above_valence_band_eV": 3.67, "below_conduction_band_eV": 0.73}], "formation_energy_with_fermi_level_at_valence_band_top_eV": {"+4": -3.85, "+3": -3.92, "+2": -3.51, "+1": -2.54, "0": 1.13}, "formation_energy_with_fermi_level_in_mid_gap_eV": -0.34, "growth_for_these_energies": {"favours_the_defect": "most", "chemical_potentials_from_elements_at_0_K_eV": {"Cr": -2.56, "Mg": -3.84}, "in_equilibrium_with": ["elemental Bi", "solid BiVO₄ from the Materials Project", "solid V₅O₉", "solid MgCr₂O₄ from the Materials Project"]}, "unpaired_electrons": {"+3": 1, "+2": 2, "+1": 3, "0": 4}, "capture_of_a_carrier": {"charge_before": 2, "captures": "electron", "zero_phonon_line_eV": 3.42, "relaxation_energy_eV": 0.79, "mean_phonon_energy_meV": 81, "huang_rhys_factor": null, "classical_barrier_to_nonradiative_capture_eV": null, "emission_peak_if_radiative_eV": 2.64, "emission_width_at_300_K_eV": 0.62}}, "structure": {"cell": {"a": 5.31, "b": 11.605, "c": 7.847, "beta": 113.03}, "sites": [["Bi", "4e", 0.0656, 0.0947, 0.1796], ["Mg", "4e", 0.4491, 0.079, 0.8236], ["V", "4e", 0.1897, 0.6492, 0.9732], ["O", "4e", 0.1493, 0.1729, 0.6311], ["O", "4e", 0.2373, 0.0261, 0.9837], ["O", "4e", 0.2569, 0.5731, 0.1741], ["O", "4e", 0.2958, 0.5699, 0.8261], ["O", "4e", 0.3261, 0.7145, 0.5155]], "relaxed_in": "r²SCAN", "starting_structure": "a calculated one from the Materials Project"}, "ground_state": {"method": "r²SCAN", "program": "our DFT code", "energy_above_hull_meV_per_atom": 0, "magnetic_order": "none"}, "notes_on_the_results": {"notes": ["Aligned by the mean electrostatic potential, HSE06's valence-band top lies 0.50 eV below r²SCAN's, and its conduction-band bottom 0.45 eV above r²SCAN's, whose gap is 3.44 eV with the supercell's settings. These values leave out spin–orbit coupling, which narrows the ground state's gap by 0.11 eV. Unless it is said below, a deep level stays put while those edges move, so its depth changes by that edge's shift.", "The formation energies and levels are from single points in our DFT code with r²SCAN, at the same k-point, on the structures that VASP relaxed: the perfect cell's and the defect's at charges of +4, +3, +2, +1 and 0. The elements' energies are our DFT code's too, as the chemical potentials are. The structures, the spins, the orbitals that decide which states count and the relaxation that follows a capture are VASP's. So are r²SCAN's own gap and band edges above, and the energy by which the perfect crystal traps a carrier, which therefore compares only roughly with the energies here.", "At a charge of +3, with one unpaired electron and 76% of the atoms' spin on one Cr, it has 6 O at 1.72 to 1.99 Å, where Mg had 6 O at 2.03 to 2.14 Å. At a charge of +2, with two unpaired electrons and 86% of the atoms' spin on one Cr, it has 6 O at 1.86 to 1.99 Å, where Mg had 6 O at 2.03 to 2.14 Å. At a charge of +1, with three unpaired electrons and 93% of the atoms' spin on one Cr, it has 6 O at 1.96 to 2.01 Å, where Mg had 6 O at 2.03 to 2.14 Å. At a charge of 0, with four unpaired electrons and 70% of the atoms' spin on one Cr, it has 6 O at 1.97 to 2.05 Å, where Mg had 6 O at 2.03 to 2.14 Å.", "At a charge of +2 the defect can capture an electron from the conduction-band bottom, which frees 3.42 eV. The atoms then move, by 2.1 amu^½ Å in mass-weighted distance, and give 0.79 eV to phonons, so the emission peaks at 2.64 eV. Of that relaxation, 0.28 eV is the correction for the cell's size, mostly for the ions' polarisation beyond it. The motion and its forces are only those within the cell. By the forces that set off that motion, the phonons' mean energy is 81 meV. That makes the band 0.60 eV wide at half its height in the cold, and 0.62 eV at 300 K. The classical barrier to capture and the Huang–Rhys factor are too sensitive to the small forces that were left on the initial structure to be given. Any error in HSE06's gap passes into these energies. Stiff modes rule the phonons' mean energy, so a Huang–Rhys factor made from it would be a lower bound. This isn't the light of a transition within Cr's own d or f shells, which wasn't calculated. The electron is taken from its band's edge, though by this method it first traps itself in this crystal, by 0.79 eV, which would lower the zero-phonon line by as much. In our tests in GaN, this method's emission peaks were 0.15 to 0.9 eV too low.", "At a charge of +2 and 0 at least one starting structure didn't settle, or rearranged the whole cell, and is left out. Where Cr has a partly filled d or f shell, its levels are less sure, since r²SCAN misplaces such a shell. No run was made at a negative charge, since the search stops where PBEsol shows no level of the defect's own for more electrons, so such a state isn't ruled out.", "O₂ is taken as no richer than at 1000 K and 1 bar, and all else is at 0 K. With the Fermi level less than 2.54 eV above the valence-band top its energy is below zero, so it would form until it had pushed the Fermi level back.", "At a charge of +4, where it isn't stable, the last carriers may be the band's own, which only so small a cell holds near the defect. The size correction reaches 1.9 eV, so the energy at a charge of +4 is less sure. The level (+3/+2) lies inside r²SCAN's own valence band, and would leave the gap if it moved with that edge to HSE06's. By this method, the last hole at a charge of +3 is bound hardly more deeply, if at all, than one that traps itself in the perfect crystal, which gains 0.47 eV with its self-interaction avoided. So it may belong or pass to the host, and that charge may not be stable. Only the nearest neighbours are listed, so longer bonds may be left out. In such a compound of Bi and V, HSE06's gap may be too wide as well as too narrow, and the levels' depths err with it. The edges' error also passes into the formation energies of charged states, and of those with a shallow or localised carrier.", "The remaining notes are on the crystal's structure and ground state.", "Learned potentials relaxed some other structures of this formula and put them higher, and DFT didn't calculate them, so one may still be lower.", "The ground state's band edges weren't searched for again with spin–orbit coupling, so its gap with that may be too wide.", "Without spin–orbit coupling, a wide gap in r²SCAN of an oxide of Bi is typically within about 10% of the measured edge of absorption."]}, "run_times": {"this_property": ["Our DFT code, r²SCAN single point (32 atoms, 24 k-points): 20 s on 4 vCPUs (AMD EPYC).", "Our DFT code, HSE06 single point with band energies (32 atoms, 12 k-points, bands at 5 k-points): 3.6 min on 16 vCPUs (AMD EPYC).", "Our DFT code, r²SCAN single point with band energies (32 atoms, 48 k-points, bands at 4 k-points): 12 s on 16 vCPUs (AMD EPYC).", "Our DFT code, r²SCAN DFPT Γ-point phonons, permittivity and Born charges with their ground state (32 atoms, 24 k-points, further k-points of its own for the field's response): 99 s on 16 vCPUs (AMD EPYC).", "pydefect, finite-size charge corrections, 25 runs: 2 to 4 s each on 4 vCPUs, summing to 63 s.", "Our DFT code, r²SCAN single point, 6 runs (96 atoms, 1 k-point): from 39 s (charged cell) to 2.2 min (spin-polarised, charged cell) on 4 vCPUs (Intel Xeon), summing to 9.6 min.", "Its runs, timed or not, include those on the perfect crystal, and any on an element, but not those behind its hull of competing phases."]}}